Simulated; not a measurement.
{"formula": "CuZnGe2O6", "space_group": "C2/c", "property": "phonon spectrum", "method": {"name": "harmonic phonons by finite displacements in r²SCAN", "program": "Our DFT code for the forces and phonopy 4.13 for the interpolation, with our own scripts for the force constants and sums", "known_error": "In our tests of r²SCAN, 11 of 136 crystals with a measured structure had an imaginary mode, and in 7 crystals whose lowest mode was at 20i to 73i cm⁻¹, VASP's lay within 9 cm⁻¹ of it."}, "notes": ["The force constants are from frozen waves at 6 distinct wavevectors, on a superlattice that is at least 10 Å across.", "The LO–TO splitting is from Born charges and ε∞ found by perturbation theory in our DFT code with PBEsol+U, on the crystal as relaxed in PBEsol+U, with a U of 7 eV on Cu, so the longitudinal modes and the highest frequency are less sure than the rest.", "The optical frequencies at Γ are without the shift of the longitudinal modes.", "The zone's boundary is listed only where a wave doubles the cell.", "The dispersion's lines are in the reciprocal axes of the conventional cell, and run from Γ up to the wave that doubles the primitive cell. A point with * is interpolated, which is least sure for the lowest branches, and can make a real mode imaginary. At ζ = 0 the longitudinal modes have their shift for that direction.", "A negative frequency is an imaginary one.", "Wavevectors q are in the reciprocal axes of the conventional cell.", "The remaining notes are on the crystal's structure and ground state.", "r²SCAN can choose the wrong magnetic order, or give one to a crystal that really has none."], "caution": "Some of these results are doubtful; see the notes after them.", "values": {"has_imaginary_modes": true, "most_imaginary_frequency_cm-1": -53, "most_imaginary_at": "q = (1, 0, 0)", "highest_frequency_cm-1": 867, "optical_frequencies_at_gamma_cm-1": [98, 99, 120, 123, 130, 130, 131, 142, 146, 167, 174, 179, 196, 201, 207, 212, 225, 227, 236, 244, 246, 252, 281, 284, 284, 289, 295, 301, 314, 337, 348, 351, 363, 379, 387, 424, 429, 474, 485, 489, 496, 521, 547, 567, 573, 707, 711, 721, 726, 726, 769, 779, 798, 799, 809, 819, 820], "highest_longitudinal_frequency_at_gamma_cm-1": 847, "frequencies_at_zone_boundary_cm-1": {"q = (1, 0, 0)": [-53, 78, 86, 86, 89, 96, 114, 130, 139, 144, 150, 152, 168, 172, 175, 179, 196, 204, 206, 213, 213, 229, 232, 268, 272, 274, 274, 290, 303, 312, 319, 319, 341, 353, 353, 374, 380, 387, 416, 428, 487, 488, 490, 498, 509, 553, 557, 587, 724, 725, 726, 727, 740, 754, 791, 793, 795, 806, 815, 867], "q = (1/2, 1/2, 0)": [57, 66, 67, 82, 108, 121, 124, 125, 133, 134, 138, 149, 156, 162, 191, 195, 203, 207, 217, 219, 220, 230, 242, 248, 266, 266, 282, 289, 294, 306, 314, 328, 333, 353, 364, 372, 378, 388, 425, 427, 481, 489, 491, 492, 525, 551, 563, 583, 714, 716, 726, 726, 757, 767, 774, 798, 808, 811, 813, 855], "q = (0, 0, 1/2)": [80, 80, 92, 92, 120, 120, 121, 121, 148, 148, 161, 161, 164, 164, 191, 191, 196, 196, 217, 217, 220, 220, 235, 235, 253, 253, 263, 263, 290, 290, 316, 316, 341, 341, 355, 355, 404, 404, 446, 446, 459, 459, 513, 513, 553, 553, 567, 567, 706, 706, 737, 737, 771, 771, 782, 782, 812, 812, 826, 826], "q = (1/2, 1/2, 1/2)": [88, 89, 97, 106, 118, 122, 126, 127, 136, 142, 148, 152, 167, 167, 182, 183, 193, 202, 210, 218, 224, 229, 232, 238, 247, 259, 262, 286, 298, 309, 310, 320, 323, 333, 346, 366, 396, 420, 424, 446, 448, 468, 501, 522, 548, 553, 570, 576, 703, 707, 731, 748, 755, 766, 788, 789, 806, 812, 819, 831], "q = (1, 0, 1/2)": [89, 89, 108, 108, 113, 113, 125, 125, 138, 138, 148, 148, 162, 162, 170, 170, 188, 188, 211, 211, 234, 234, 246, 246, 260, 260, 285, 285, 296, 296, 312, 312, 332, 332, 354, 354, 406, 406, 432, 432, 456, 456, 512, 512, 547, 547, 577, 577, 704, 704, 732, 732, 771, 771, 788, 788, 812, 812, 820, 820]}, "dispersion_cm-1": {"(ζ, 0, 0)": {"ζ = 0": [0, 0, 0, 98, 99, 120, 124, 130, 130, 132, 142, 146, 167, 174, 179, 201, 207, 211, 224, 225, 227, 236, 244, 252, 274, 281, 284, 284, 295, 296, 301, 314, 337, 349, 351, 364, 379, 387, 424, 429, 474, 485, 494, 496, 535, 547, 567, 573, 707, 711, 725, 726, 769, 779, 790, 799, 809, 819, 820, 829], "ζ = 1/2*": [35, 45, 77, 93, 101, 114, 115, 123, 129, 138, 140, 148, 161, 174, 178, 194, 196, 215, 217, 223, 226, 227, 238, 261, 262, 274, 286, 287, 303, 304, 316, 317, 332, 348, 356, 374, 381, 381, 419, 430, 478, 486, 492, 498, 525, 551, 558, 582, 714, 718, 725, 726, 758, 768, 790, 798, 802, 812, 812, 854], "ζ = 1": [-53, 78, 86, 86, 89, 96, 114, 130, 139, 144, 150, 152, 168, 172, 175, 179, 196, 204, 206, 213, 213, 229, 232, 268, 272, 274, 274, 290, 303, 312, 319, 319, 341, 353, 353, 374, 380, 387, 416, 428, 487, 488, 490, 498, 509, 553, 557, 587, 724, 725, 726, 727, 740, 754, 791, 793, 795, 806, 815, 867]}, "(0, ζ, 0)": {"ζ = 0": [0, 0, 0, 98, 99, 120, 123, 130, 130, 131, 146, 149, 167, 179, 183, 196, 201, 207, 212, 225, 232, 236, 244, 246, 256, 283, 284, 284, 289, 295, 301, 314, 348, 351, 363, 379, 387, 393, 424, 444, 474, 489, 494, 496, 521, 547, 567, 586, 707, 721, 726, 726, 730, 769, 779, 798, 808, 809, 820, 847], "ζ = 1/2*": [-23, 68, 87, 94, 97, 107, 116, 123, 125, 128, 148, 157, 166, 174, 188, 194, 201, 202, 206, 221, 223, 232, 234, 244, 264, 279, 286, 286, 291, 300, 310, 330, 343, 351, 358, 374, 381, 396, 426, 426, 488, 489, 492, 492, 515, 554, 562, 587, 716, 725, 726, 726, 730, 769, 776, 799, 803, 807, 817, 859], "ζ = 1": [-53, 78, 86, 86, 89, 96, 114, 130, 139, 144, 150, 152, 168, 172, 175, 179, 196, 204, 206, 213, 213, 229, 232, 268, 272, 274, 274, 290, 303, 312, 319, 319, 341, 353, 353, 374, 380, 387, 416, 428, 487, 488, 490, 498, 509, 553, 557, 587, 724, 725, 726, 727, 740, 754, 791, 793, 795, 806, 815, 867]}, "(0, 0, ζ)": {"ζ = 0": [0, 0, 0, 98, 99, 120, 123, 130, 130, 132, 142, 146, 167, 174, 179, 196, 202, 207, 213, 225, 227, 236, 244, 246, 252, 281, 284, 284, 293, 295, 301, 314, 337, 348, 351, 379, 387, 406, 424, 429, 474, 485, 496, 501, 547, 549, 567, 573, 707, 711, 724, 726, 769, 774, 779, 799, 809, 819, 820, 831], "ζ = 1/4*": [43, 56, 93, 99, 111, 122, 124, 128, 137, 137, 148, 150, 158, 166, 175, 184, 198, 208, 213, 222, 228, 228, 235, 248, 252, 265, 266, 279, 283, 309, 320, 321, 334, 335, 356, 368, 392, 409, 421, 445, 460, 479, 501, 517, 541, 558, 565, 572, 703, 714, 722, 737, 767, 774, 781, 794, 805, 819, 822, 830], "ζ = 1/2": [80, 80, 92, 92, 120, 120, 121, 121, 148, 148, 161, 161, 164, 164, 191, 191, 196, 196, 217, 217, 220, 220, 235, 235, 253, 253, 263, 263, 290, 290, 316, 316, 341, 341, 355, 355, 404, 404, 446, 446, 459, 459, 513, 513, 553, 553, 567, 567, 706, 706, 737, 737, 771, 771, 782, 782, 812, 812, 826, 826]}}, "density_of_states": {"bin_width_cm-1": 50, "percent_of_modes": [1, 5, 13, 10, 11, 9, 9, 5, 5, 4, 4, 5, 0, 0, 7, 6, 6, 0], "percent_imaginary": 0.1}, "mean_frequency_cm-1": null, "zero_point_energy_meV_per_atom": null, "vibrational_entropy_J_per_K_mol_atoms": null, "isochoric_heat_capacity_J_per_K_mol_atoms": null}, "structure": {"cell": {"a": 9.796, "b": 9.076, "c": 5.167, "beta": 104.24}, "sites": [["Cu", "4e", 0, 0.267, 0.25], ["Zn", "4e", 0, 0.9072, 0.25], ["Ge", "8f", 0.199, 0.4073, 0.7714], ["O", "8f", 0.1173, 0.0897, 0.1347], ["O", "8f", 0.1156, 0.2543, 0.6049], ["O", "8f", 0.14, 0.434, 1.0692]], "relaxed_in": "r²SCAN", "starting_structure": "a calculated one from the Alexandria database"}, "ground_state": {"method": "r²SCAN", "program": "our DFT code", "energy_above_hull_meV_per_atom": 54, "magnetic_order": "antiferromagnetic"}, "notes_on_the_results": {"notes": ["There are imaginary modes at 1 of the 6 wavevectors that were calculated. The lowest calculated mode is 53i cm⁻¹ at the zone-boundary point q = (1, 0, 0). It has 46% of its kinetic energy on Ge and 39% on O. O moves furthest. So the crystal would distort at 0 K, unless zero-point motion prevents it. Heat can make such a structure stable, which harmonic phonons can't show.", "The sums over the modes don't count as values, since they need every mode to be real. With every imaginary mode, which is 0.1% of all, taken as a real one of the same size, the sums over the zone give a mean frequency of 377 cm⁻¹, a zero-point energy of 70.1 meV per atom, and at 298 K an entropy of 19.5 and a heat capacity of 18.6 J/(K·mol of atoms). The lowest gap in the spectrum runs from 587 to 700 cm⁻¹.", "The forces are those of its calculated antiferromagnetic order at 0 K.", "The remaining notes are on the crystal's structure and ground state.", "Without a U, the gap in r²SCAN of a compound with moments on an open d shell can be several times too narrow."]}, "run_times": {"this_property": ["Our DFT code, r²SCAN single point, 139 runs (spin-polarised): from 19 s (20 atoms, 96 k-points) to 86 s (40 atoms, 48 k-points) on 16 vCPUs (AMD EPYC), summing to 2.1 h.", "Our DFT code, PBEsol+U single point, 4 runs (20 atoms, spin-polarised): from 15 s (24 k-points, light settings) to 26 s (48 k-points) on 4 vCPUs (AMD EPYC), summing to 80 s.", "Our DFT code, PBEsol+U single point (20 atoms, 180 k-points, spin-polarised): 27 s on 16 vCPUs (AMD EPYC).", "Our DFT code, PBEsol+U search for the lowest filling of the orbitals, 2 runs (20 atoms, 12 k-points, spin-polarised, light settings): 12 to 39 s each on 4 vCPUs (AMD EPYC).", "Our DFT code, PBEsol+U relaxation (20 atoms, 48 k-points, spin-polarised, 7 steps): 21 s on 16 vCPUs (AMD EPYC).", "Our DFT code, PBEsol+U single point with band energies, 2 runs (20 atoms, 180 k-points, spin-polarised): 31 s (bands at 37 k-points) and 35 s (bands at 90 k-points) on 16 vCPUs (AMD EPYC).", "Our DFT code, PBEsol+U DFPT permittivity and Born charges with their ground state (20 atoms, 75 k-points, further k-points of its own for the field's response, spin-polarised): 72 s on 16 vCPUs (AMD EPYC).", "phonopy, phonon spectrum and thermal properties from given force constants (20 atoms): 7 s on 4 vCPUs (AMD EPYC).", "phonopy, phonon density of states from given force constants (20 atoms): 4 s on 4 vCPUs (AMD EPYC).", "phonopy, phonon dispersion from given force constants (20 atoms): 2 s on 4 vCPUs (AMD EPYC).", "Together these used 34 vCPU-hours."]}}